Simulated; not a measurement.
{"formula": "Cs2Tl3OsO6", "space_group": "C2/m", "property": "orbital make-up of the electronic states", "method": {"name": "r²SCAN, with Löwdin's projections of the states", "program": "our DFT code", "known_error": "In our tests on 61 crystals, our DFT code and VASP agreed within 0.05 eV on a centre and 1 point on a share nine times in ten, but another choice of orbitals often changes a share by 10 to 60% of itself, and typically moves a centre by 0.1 eV, or by 0.3 for an early metal's d and 0.7 for a metal's p."}, "notes": ["Our DFT code projects the states on free atoms' orbitals, made orthogonal by Löwdin's method, and our own script averages over energy, so counts and shares are approximate.", "A shell's centre is the mean energy of the middle 80% of its filled states, over all its element's atoms, and its marks are the means around their 10% and 90% points. Its count includes its share of the bonds, so a formally empty shell has one too.", "What a shell has below the lowest energy that is counted, as in the 2s bands of N, O and F, is left out, so its count can be short.", "Energies are from the Fermi level, and states are counted down to −12 eV, or −17 for Cs 5p and Tl 6s. A shell may have gaps between its marks, so its centre is a mean and needn't be a level. Weight in a distant band can pull a mark far out, and the centre too.", "Densities of states are of both spins, and are converged to about 5%, except beside narrow peaks and in dips. Those at the Fermi level are averaged over about 0.1 eV, so beside a steep edge they take in its tail.", "The empty d shell of Cs isn't projected on, though those of Ca, Sr and Ba are. So the other atoms' figures take in part of that weight, and can read up to about a fifth higher than they would beside one of those three.", "The rest of the states lies in shells that aren't named, such as most elements' outer s, or in no orbital, as between the atoms. Most metals' empty p shells aren't projected on, so their neighbours' counts and shares take in part of that weight.", "These states are calculated without spin–orbit coupling, which would split Cs 5p, Os 5d and Tl 6p.", "The remaining notes are on the crystal's structure and ground state.", "Without a U, r²SCAN can turn an insulating oxide or halide with moments into a metal.", "The magnetic orders were compared without spin–orbit coupling, which is strong on Os, and can change which is lowest.", "r²SCAN can give a metal moments that are too large, or that the real one lacks, and can choose the wrong order."], "caution": "The crystal's structure or ground state is in some doubt; see the notes after the results.", "values": {"filled_shells": {"Cs 5p": {"electrons_per_atom": 5.9, "centre_eV": -8.88, "lower_mark_eV": -9.3, "upper_mark_eV": -7.6}, "Tl 6s": {"electrons_per_atom": 1.7, "centre_eV": -5.04, "lower_mark_eV": -7.4, "upper_mark_eV": -1.8}, "Tl 6p": {"electrons_per_atom": 0.7, "centre_eV": -4.02, "lower_mark_eV": -8.6, "upper_mark_eV": -1.3}, "Os 5d": {"electrons_per_atom": 4.9, "centre_eV": -5.83, "lower_mark_eV": -7.2, "upper_mark_eV": -1.7}, "O 2p": {"electrons_per_atom": 4.9, "centre_eV": -3.62, "lower_mark_eV": -6.8, "upper_mark_eV": -1.9}}, "states_at_the_fermi_level_per_eV_per_atom": 0.24, "mean_states_per_eV_per_atom_in_ranges_from_the_fermi_level": {"−1.5 to 0 eV": 0.12, "−0.3 to 0 eV": 0.26, "0 to 0.3 eV": 0.26, "0 to 1.5 eV": 0.29}, "shares_at_the_fermi_level_percent": {"O 2p": 41, "Os 5d": 39, "Tl 6p": 12, "Tl 6s": 2, "the rest": 5}, "states_at_the_fermi_level_per_eV_per_atom_of_its_element": {"Tl 6s": 0.024, "Tl 6p": 0.11, "Os 5d": 1.12, "O 2p": 0.2}}, "structure": {"cell": {"a": 6.751, "b": 12.767, "c": 6.058, "beta": 109.65}, "sites": [["Cs", "4g", 0, 0.1778, 0], ["Tl", "2c", 0, 0, 0.5], ["Tl", "4h", 0, 0.3626, 0.5], ["Os", "2b", 0, 0.5, 0], ["O", "4i", 0.3399, 0, 0.221], ["O", "8j", 0.1764, 0.3968, 0.185]], "relaxed_in": "r²SCAN", "starting_structure": "a calculated one from the Alexandria database"}, "ground_state": {"method": "r²SCAN", "program": "our DFT code", "energy_above_hull_meV_per_atom": 44, "magnetic_order": "ferromagnetic", "kind_of_order_is_decided_in_this_method": false}, "notes_on_the_results": {"notes": ["Within 1.5 eV of the Fermi level the density of states, per eV and atom and averaged over about 0.1 eV, is highest (0.51) at +0.85 eV. It stays above half of that from +0.08 to +1.03 eV. Unaveraged, it is under 0.002, as in a gap or a very light band, from about −1.06 to −0.41 eV.", "The remaining notes are on the crystal's structure and ground state.", "The magnetic order is undecided, since the lowest states are too close to rank with confidence.", "The ground state's Fermi level lies about 0.4 eV above a gap of about 0.6 eV, with 1 electron between them for every 12 atoms."]}, "run_times": {"this_property": ["Our DFT code, r²SCAN single point with density of states (12 atoms, 6×6×6 k-mesh, 12×12×12 k-mesh for the density of states, spin-polarised): 2.3 min on 16 vCPUs (Intel Xeon)."]}}